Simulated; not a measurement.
{"material": "Au₂Al", "family": "alloyed compounds of solder joints and wire bonds", "design": {"compound": "Au2Al", "pad_additive": "none", "pad_percent": 50, "solder_additive": "none", "solder_percent": 20}, "formula": "Au2Al", "started_from": "a structure of the plain compound from a list of calculated crystals, which a learned potential may have relaxed", "space_group_of_that_start": "Pnma", "method": "r²SCAN, at 0 K, with the cell and atoms relaxed and without spin–orbit coupling", "check_against_measurements": {"summary": "For plain compounds the change of volume passed its check against diffraction, where differences between two missed by 1.6 percentage points (root mean square, 106 crystals), or 2.1 for those of Fe and Co (19). So did an additive's effect on it in alloys without Fe or Co, missing by 0.8 in 10 series. The heat was compared with calorimetry on 52 crystals, and on 11 additions, whose effects it missed by 3.7 kJ for each mole of atoms, against a bar of 2.5, and the energy above rivals is unchecked.", "properties": {"change of volume": {"bar": "missed, with an error in an additive's effect of 1.01 percentage points in alloys with Fe or Co, the only ones that missed, against a bar of 1 and 1.7 for predicting no change", "least_change_taken_as_resolved": "2.2 percentage points"}, "heat of reaction": {"bar": "missed, with an error in a change of 11 kJ for each mole of atoms, against a bar of 8 and 27 for predicting no change", "least_change_taken_as_resolved": "11.1 kJ/mol of atoms"}}}, "warnings": "The compound is in the lowest of the ordered structures that were tried, which isn't always the one that is known, and it may form only when hot or under pressure. Most measured compounds of Cu, Ni, Fe and Co give out more heat than is calculated, so a positive heat needn't mean that one doesn't form. The rivals are the elements and a list of binary compounds, calculated in the same way, with no solid solutions or ternary compounds. Phonons aren't tested.", "volume_change_on_forming_from_the_solid_elements_percent": -3.06, "heat_of_formation_kJ_per_mole_of_atoms": -30.68, "energy_above_its_rivals_kJ_per_mole_of_atoms": -1.03, "rivals_lowest_mixture_by_shares_of_the_atoms": {"Au8Al3": 0.733, "AuAl": 0.267}, "largest_move_of_an_atom_on_relaxing_angstrom": 0.02, "largest_strain_of_the_cells_shape_percent": 0.4, "passes_the_test_of_stability": true, "test_of_stability": "On relaxing, no atom moves by over 0.6 Å and the cell's shape strains by at most 12%. The crystal also lies at most 5 kJ for each mole of atoms above its rivals, or, if the compound without additives already lies above its own rivals, at most 5 kJ more than that.", "volume_cubic_angstrom_per_atom": 16.476, "density_g_per_cm3": 14.14, "structure_before_relaxing": {"cell_angstrom": [[6.8888, 0.0, 0.0], [0.0, 3.2624, 0.0], [0.0, 0.0, 8.9972]], "symbols": ["Al", "Al", "Al", "Al", "Au", "Au", "Au", "Au", "Au", "Au", "Au", "Au"], "fractional_positions": [[0.3688, 0.75, 0.72076], [0.6312, 0.25, 0.27924], [0.1312, 0.25, 0.22076], [0.8688, 0.75, 0.77924], [0.8491, 0.75, 0.07631], [0.41441, 0.75, 0.11626], [0.58559, 0.25, 0.88374], [0.08559, 0.25, 0.61626], [0.3491, 0.75, 0.42369], [0.6509, 0.25, 0.57631], [0.91441, 0.75, 0.38374], [0.1509, 0.25, 0.92369]]}, "structure_after_relaxing": {"cell_angstrom": [[6.8205, 0.0, 0.0], [0.0, 3.234, 0.0], [0.0, 0.0, 8.9637]], "symbols": ["Al", "Al", "Al", "Al", "Au", "Au", "Au", "Au", "Au", "Au", "Au", "Au"], "fractional_positions": [[0.36631, 0.75, 0.72169], [0.63369, 0.25, 0.27831], [0.13369, 0.25, 0.22169], [0.86631, 0.75, 0.77831], [0.85055, 0.75, 0.07664], [0.41583, 0.75, 0.11578], [0.58417, 0.25, 0.88422], [0.08417, 0.25, 0.61578], [0.35055, 0.75, 0.42336], [0.64945, 0.25, 0.57664], [0.91583, 0.75, 0.38422], [0.14945, 0.25, 0.92336]]}, "unused_percentage": "Where the design's additive is \"none\", nothing is added, and the percentage beside it has no effect.", "run_times": ["r²SCAN relaxation of the cell, 2 runs (12 atoms): 32 to 81 s each on 16 vCPUs (AMD EPYC).", "r²SCAN bands in the DFT code (12 atoms): 14 s on 16 vCPUs (AMD EPYC)."]}